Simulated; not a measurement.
{"formula": "LiCdP", "space_group": "F-43m", "property": "the band gap as a Kohn–Sham gap plus an explicit derivative discontinuity", "method": {"name": "the GLLB-SC potential, starting from the crystal as relaxed in r²SCAN", "program": "GPAW 26.7.0", "run_in": "GLLB-SC", "in_general": "Kuisma and colleagues' potential (2010) models exact exchange, and jumps when an electron is added. It runs self-consistently on the ground state's structure, in any antiferromagnetic order, without spin–orbit coupling. Against measured gaps (Tran and Blaha's list, 2017), at measured cells, ours err by 0.35 eV without bias for 29 common s–p semiconductors. They average 0.8 eV too high for 19 wide-gap insulators, and 0.9 too low for four copper(I) compounds. GPAW gives the levels and the discontinuity, and our own scripts find the band edges. Any check in JDFTx uses pseudopotentials from an atomic solver of our own, since it can't read GPAW's files."}, "values": {"band_gap_in_GLLB-SC_in_eV": 1.42, "excess_of_the_least_direct_gap_over_the_band_gap_in_GLLB-SC_in_eV": 0}, "structure": {"cell": {"a": 6.092}, "sites": [["Li", "4a", 0, 0, 0], ["Cd", "4b", 0.5, 0.5, 0.5], ["P", "4c", 0.25, 0.25, 0.25]], "relaxed_in": "r²SCAN", "starting_structure": "a calculated one from the Open Quantum Materials Database"}, "notes_on_the_results": {"notes": ["Band gap in GLLB-SC, by GPAW, on the structure that r²SCAN gave: 1.42 eV, direct, at Γ.", "The Kohn–Sham levels lie 0.99 eV apart, and the derivative discontinuity raises the empty ones by 0.43 eV.", "Band gap in r²SCAN itself, by our DFT code in the ground state: 1.11 eV, direct, at Γ."]}, "run_times": {"this_calculation": ["GPAW, GLLB-SC ground state and band-edge search (3 atoms, 6×6×6 k-mesh): 18 s on 16 vCPUs (AMD EPYC)."]}}